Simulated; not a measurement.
{"material": "amorphous Al₃O₃N", "defect": "F in place of N", "method": "These results are calculated by density functional theory, in the hybrid HSE06 unless a key names another functional. The film is modelled by 6 periodic cells, with no surface, which were chosen from 12 for a low energy and a wide gap. First the learned potential PET-MAD-S 1.6 quenched them from the melt at about 60 K/ps, with springs to keep hot anions from pairing. r²SCAN then aged each by keeping whichever of over 100 local disturbances lowered it, and r²SCAN+rVV10 relaxed it to zero stress. Plain r²SCAN then relaxed its atoms once more. Each site is a random N atom of a cell. The film only relaxes about the defect, and isn't melted or annealed with it, so an impurity that was there during growth may be bonded otherwise. Our plane-wave PAW DFT code relaxed each charge at fixed volume and spin, first in r²SCAN (500 eV) from distorted starts and from the neighbouring charges' structures, and then in HSE06 (450 eV) from the best of those, at the k-point (¼, ¼, ¼), with Γ too for the band edges. Spin–orbit coupling and zero-point motion are left out. Charged cells have Kumagai and Oba's correction, and vertical levels that of Gake et al., both in our own code, with the film's dielectric constants from perturbation theory in r²SCAN, at Γ in one to three of its cells.", "known_error": "In our tests, mostly on vacancies, H and main-group guests in oxides and nitrides, a site's thermodynamic level in HSE06 moved by 0.05 eV in VASP at the same structures (root mean square), by 0.2 in a cell four times as large, and by 0.2 with 60% more starts, which moved a mean of six sites by 0.1. Most hardly moved, and a few by 1 eV or more. Those starts moved HSE06's vertical levels by 0.4 eV, and formation energies in both HSE06 and r²SCAN by 0.2, apart from two sites in Si₃N₄. Where we compared them, HSE06's gaps of such cells lay from about 1.5 eV under measured ones (SiO₂ and AlN) to about 1 over (Nb₂O₅), so whether a level near an edge is in a real film's gap isn't settled.", "check_against_measurements": "We found no measured level of an identified defect in an amorphous nitride. In HSE06, eleven vertical levels in amorphous oxides were 0.9 eV from measured absorption, photoemission and detrapping energies (root mean square), which misses our bar of 0.6, though an absorption also has the attraction that these leave out. The error in a change was 1.2 eV, against 2.1 for predicting none. HSE06's thermodynamic levels in two silicate glasses failed against redox potentials in melts: under 80% of pairs were in order, and changes were worse than predicting none. A melt compensates each charge and these cells don't, and the errors follow the defect's charge, by about 1 eV for each unit.", "definitions": "A level is the Fermi level at which two relaxed charges are equal in energy, whatever barrier lies between them. A vertical level keeps the atoms of its first charge, and has no attraction between electron and hole. Each method's edges are its own highest filled and lowest empty levels of the same cell with nothing added. They can be tail states, and they and the film's own traps can lie on the miscoordinated atoms that a fast quench leaves. U is the level at which a charge gains an electron less that at which it loses one. It is given only at sites where every carrier is on or beside the defect, so its mean needn't be the difference of the mean levels. A carrier counts as spread if under about half of it lies in a sphere of 15 atoms' volume. So small a cell can't hold a shallow, hydrogen-like state. A state with no unpaired electron is spin-restricted. Each method has its own state of each charge, which is the lowest that it found, except that one with a spread carrier has to be 0.7 eV lower to count, and one with a carrier trapped elsewhere 0.5 eV. Charges that weren't tried can be lower, as the film itself can trap further carriers. A bond is any contact within 0.45 Å of the covalent radii's sum that no third atom bridges at over 80°. Formation energies have the Fermi level at the method's own valence edge, and exchange atoms with F₂ molecules and N₂ molecules. They leave out what the glass itself gained, where undoing the defect shows a gain. An atom's spin or share is that in its Voronoi cell.", "charges_tried": ["+2", "+1", "0", "−1"], "site": "3 of 6", "place_angstrom": [0.28, 4.31, 0.18], "bonds_of_the_N_that_was_there_in_r2scan": "Al at 1.84, Al at 1.85, Al at 1.90, Al at 2.13 Å", "the_host_cells_atoms_by_number_of_bonds_in_r2scan": {"Al": {"4": 30, "5": 18}, "N": {"4": 16}, "O": {"2": 2, "3": 42, "4": 4}}, "structure_before_relaxing_made_from_the_r2scan_host": {"lattice_angstrom": [[10.847, -0.147, 0.051], [-0.147, 10.408, 0.004], [0.052, 0.003, 10.588]], "positions_angstrom": {"Al1": [5.86, 2.33, 2.82], "Al2": [1.14, 2.17, 2.41], "Al3": [4.69, 9.88, 2.21], "Al4": [3.04, 9.25, 5.79], "Al5": [9.18, 1.27, 5.56], "Al6": [9.52, 7.9, 7.76], "Al7": [4.68, 2.75, 0.03], "Al8": [5.92, 0.43, 5.23], "Al9": [10.06, 4.05, 5.0], "Al10": [2.42, 0.37, 0.4], "Al11": [1.99, 4.56, 0.81], "Al12": [1.47, 9.47, 2.86], "Al13": [9.42, 0.14, 8.49], "Al14": [7.47, 4.76, 3.58], "Al15": [8.58, 6.96, 5.3], "Al16": [4.9, 5.18, 2.05], "Al17": [6.89, 4.05, 8.96], "Al18": [5.64, 7.98, 4.81], "Al19": [2.44, 7.37, 8.73], "Al20": [6.34, 5.87, 6.72], "Al21": [0.89, 0.47, 5.05], "Al22": [10.2, 4.46, 2.13], "Al23": [5.68, 1.52, 8.08], "Al24": [4.37, 9.82, 9.83], "Al25": [8.96, 5.16, 7.71], "Al26": [10.89, 2.48, 7.29], "Al27": [6.15, 7.39, 1.9], "Al28": [7.28, 9.1, 10.59], "Al29": [8.81, 2.18, 2.23], "Al30": [2.03, 5.33, 3.52], "Al31": [9.88, 5.41, 10.22], "Al32": [7.65, 1.55, 0.05], "Al33": [7.11, 3.13, 5.82], "Al34": [10.86, 2.39, 10.4], "Al35": [1.05, 7.64, 5.66], "Al36": [4.49, 4.1, 4.77], "Al37": [3.51, 6.43, 6.39], "Al38": [8.67, 9.84, 3.88], "Al39": [9.2, 7.65, 2.17], "Al40": [1.35, 4.98, 6.85], "Al41": [6.47, 8.73, 7.71], "Al42": [3.14, 1.87, 6.47], "Al43": [3.14, 7.53, 0.86], "Al44": [1.42, 9.88, 8.01], "Al45": [0.61, 7.22, 1.1], "Al46": [10.03, 10.27, 1.04], "Al47": [3.24, 3.97, 8.44], "Al48": [5.34, 6.79, 9.55], "N49": [9.84, 6.17, 1.33], "N50": [2.04, 6.25, 1.81], "N51": [10.41, 4.31, 6.87], "N52": [2.11, 8.34, 7.2], "N53": [4.8, 6.65, 0.9], "N54": [2.94, 9.36, 1.62], "N55": [2.71, 5.7, 8.02], "N56": [7.26, 4.31, 7.17], "N57": [1.93, 5.99, 5.39], "N58": [0.84, 1.2, 0.79], "N59": [6.37, 2.37, 9.6], "N60": [6.18, 3.52, 4.22], "N61": [-0.07, 8.85, 1.8], "N62": [8.71, -0.05, 10.26], "N63": [1.57, 9.09, 4.64], "O64": [4.05, 1.11, 0.27], "O65": [1.88, 3.29, 7.37], "O66": [5.08, 3.45, 1.61], "O67": [7.68, 0.53, 4.61], "O68": [6.18, 9.21, 5.92], "O69": [4.01, 10.74, 5.91], "O70": [8.46, 3.96, 2.39], "O71": [9.21, 0.36, 2.44], "O72": [1.53, 0.82, 3.41], "O73": [4.01, 7.81, 5.34], "O74": [1.78, 0.65, 6.67], "O75": [6.71, 6.66, 5.12], "O76": [5.5, 5.04, 9.3], "O77": [10.02, 6.49, 8.78], "O78": [7.69, 8.11, 1.38], "O79": [3.37, 2.87, 5.1], "O80": [7.11, 1.71, 1.76], "O81": [9.13, 1.43, 7.29], "O82": [5.59, 9.62, 0.63], "O83": [3.95, 8.03, 9.59], "O84": [6.5, 5.83, 2.6], "O85": [10.93, 1.62, 8.85], "O86": [5.53, 8.53, 3.12], "O87": [6.33, 1.68, 6.46], "O88": [3.89, 5.17, 3.5], "O89": [9.89, 10.2, 5.06], "O90": [8.23, 9.2, 7.74], "O91": [0.24, 4.96, 3.65], "O92": [4.14, 2.42, 7.94], "O93": [1.62, 7.53, 10.26], "O94": [5.42, 7.16, 7.59], "O95": [10.42, 2.67, 2.74], "O96": [10.18, 7.5, 6.08], "O97": [-0.25, 9.47, 8.3], "O98": [6.72, 7.94, 9.44], "O99": [3.24, 3.76, 10.23], "O100": [8.67, 2.87, 5.01], "O101": [8.14, 6.7, 7.09], "O102": [2.55, 10.19, 9.34], "O103": [8.51, 4.61, 9.43], "O104": [8.79, 5.36, 4.62], "O105": [0.13, 2.18, 5.47], "O106": [5.47, 10.18, 8.47], "O107": [4.74, 5.15, 6.16], "O108": [8.63, 8.07, 3.82], "O109": [5.2, 0.76, 3.4], "O110": [9.16, 2.33, 0.44], "O111": [2.15, 3.59, 2.28], "F112": [0.28, 4.31, 0.18]}}, "gap_in_hse06_ev": 4.9, "gap_in_r2scan_ev": 3.96, "levels": [{"charges": "+2/+1", "above_valence_edge_in_hse06_ev": 4.2, "below_conduction_edge_in_hse06_ev": 0.7, "above_valence_edge_in_r2scan_ev": 3.5, "notes_on_hse06": ["Here the spin changes on the atoms beside the F, and hardly on the F itself."]}, {"charges": "+1/0", "above_valence_edge_in_hse06_ev": 3.27, "below_conduction_edge_in_hse06_ev": 1.63, "above_valence_edge_in_r2scan_ev": 2.64, "notes_on_hse06": ["Here the spin changes on the atoms beside the F, and hardly on the F itself."]}, {"charges": "0/−1", "above_valence_edge_in_hse06_ev": 4.83, "below_conduction_edge_in_hse06_ev": 0.07, "above_valence_edge_in_r2scan_ev": 4.0, "notes_on_hse06": ["Here a carrier lies mainly on the film's atoms beyond the defect's first neighbours at charge −1, in a trap that the film has anyway or that the defect made."]}, {"charges": "+2/0", "above_valence_edge_in_hse06_ev": 3.74, "below_conduction_edge_in_hse06_ev": 1.16, "above_valence_edge_in_r2scan_ev": 3.07}], "vertical_levels": [{"from_charge": "+1", "to_charge": "+2", "above_valence_edge_in_hse06_ev": 0.75, "below_conduction_edge_in_hse06_ev": 4.15}, {"from_charge": "+1", "to_charge": "0", "above_valence_edge_in_hse06_ev": 4.49, "below_conduction_edge_in_hse06_ev": 0.41}, {"from_charge": "0", "to_charge": "+1", "above_valence_edge_in_hse06_ev": 1.88, "below_conduction_edge_in_hse06_ev": 3.01}], "u_by_charge_in_hse06_ev": {"+1": -0.93}, "states_in_hse06": [{"charge": "+2", "unpaired_electrons": 0, "lowest_of_the_charges_tried_at_fermi_levels": "below 3.74 eV", "formation_energy_in_hse06_ev": -8.7, "formation_energy_in_r2scan_ev": -7.23, "correction_included_in_hse06_ev": 0.63, "bonds_of_the_added_F": "Al at 1.80, Al at 1.83 Å", "unpaired_electrons_tried_in_either_method": [0], "starts": {"HSE06": 1, "r²SCAN": 14}, "largest_force_ev_per_angstrom": 0.035, "relaxed_positions_of_atoms_that_moved_over_0.15_angstrom": {"Al5": [9.09, 1.26, 5.76], "Al6": [9.4, 7.94, 7.87], "Al9": [10.02, 4.05, 5.25], "Al11": [2.18, 4.48, 0.83], "Al13": [9.54, 0.33, 8.68], "Al14": [7.39, 4.92, 3.68], "Al17": [6.74, 3.96, 8.89], "Al18": [5.67, 7.91, 4.63], "Al22": [10.02, 4.62, 2.47], "Al25": [8.91, 5.17, 7.86], "Al26": [11.16, 2.63, 7.39], "Al27": [6.2, 7.42, 1.55], "Al28": [7.51, 8.94, 10.35], "Al29": [8.84, 2.28, 2.04], "Al31": [8.63, 6.12, 10.41], "Al41": [6.34, 8.82, 7.52], "Al43": [3.02, 7.43, 0.96], "Al45": [0.47, 7.12, 0.97], "Al47": [3.52, 4.09, 8.46], "Al48": [5.28, 6.6, 9.61], "N49": [9.67, 6.12, 1.38], "N50": [1.81, 6.09, 1.8], "N51": [10.44, 4.4, 7.07], "N53": [4.61, 6.49, 0.88], "N62": [8.83, -0.01, 10.37], "O64": [4.12, 0.92, 0.35], "O65": [1.98, 3.4, 7.42], "O68": [6.27, 9.16, 5.78], "O70": [8.42, 3.88, 2.66], "O71": [9.41, 0.58, 2.51], "O72": [1.36, 0.86, 3.43], "O76": [5.23, 4.87, 9.08], "O77": [9.67, 6.68, 9.08], "O78": [7.84, 8.35, 1.46], "O81": [8.65, 1.06, 7.41], "O82": [5.69, 9.38, 0.45], "O84": [6.57, 5.87, 2.43], "O85": [10.78, 1.73, 8.85], "O86": [5.52, 8.44, 2.95], "O90": [7.86, 8.86, 8.45], "O91": [0.27, 4.6, 3.82], "O94": [5.69, 7.18, 7.8], "O95": [10.57, 2.97, 1.93], "O96": [10.17, 7.58, 6.21], "O98": [7.0, 7.05, 10.3], "O100": [8.67, 2.9, 5.21], "O103": [8.2, 4.7, 9.51], "O104": [8.92, 5.44, 4.55], "O105": [0.04, 2.19, 5.7], "O110": [9.01, 2.52, 0.22], "F112": [0.74, 4.1, -0.24]}}, {"charge": "+1", "unpaired_electrons": 1, "carriers": "on or beside the defect", "formation_energy_in_hse06_ev": -4.5, "formation_energy_in_r2scan_ev": -3.72, "correction_included_in_hse06_ev": 0.1, "bonds_of_the_added_F": "Al at 1.77, Al at 1.83 Å", "atoms_with_most_spin": [{"atom": "Al11", "spin": 0.59, "from_the_added_atom_angstrom": 1.8, "bonds": "O at 1.74, O at 1.75, F at 1.83 Å"}], "unpaired_electrons_tried_in_either_method": [1], "starts": {"HSE06": 1, "r²SCAN": 22}, "largest_force_ev_per_angstrom": 0.036, "relaxed_positions_of_atoms_that_moved_over_0.15_angstrom": {"Al2": [0.81, 1.78, 2.19], "Al3": [4.6, 9.98, 2.09], "Al5": [8.48, 1.15, 5.91], "Al7": [4.86, 2.49, 0.06], "Al8": [5.82, 0.43, 5.01], "Al9": [10.4, 3.62, 5.31], "Al10": [2.45, 0.51, 0.58], "Al11": [2.29, 3.72, 0.66], "Al12": [1.37, 9.12, 2.97], "Al13": [9.25, -0.03, 8.55], "Al14": [7.28, 5.05, 3.52], "Al15": [8.68, 7.08, 5.23], "Al16": [4.64, 5.14, 1.99], "Al19": [2.53, 7.39, 8.9], "Al22": [9.95, 4.72, 2.6], "Al23": [6.11, 1.46, 7.95], "Al25": [9.03, 5.03, 7.8], "Al26": [11.51, 2.35, 7.28], "Al27": [5.9, 7.49, 1.75], "Al28": [7.37, 8.83, 10.72], "Al29": [8.87, 2.34, 2.03], "Al30": [1.87, 5.73, 3.81], "Al31": [8.76, 6.11, 10.31], "Al33": [7.06, 3.25, 5.7], "Al34": [10.7, 2.03, 10.19], "Al35": [1.07, 7.75, 5.9], "Al38": [8.83, 10.11, 3.91], "Al39": [9.07, 7.49, 2.53], "Al40": [1.46, 5.01, 7.12], "Al41": [6.4, 8.84, 7.49], "Al42": [3.37, 1.85, 6.51], "Al43": [2.92, 7.59, 1.23], "Al44": [1.39, 9.94, 8.17], "Al45": [0.42, 7.22, 1.17], "Al46": [9.88, 10.07, 1.08], "Al47": [3.77, 4.06, 8.4], "N49": [9.72, 6.06, 1.28], "N50": [1.69, 7.03, 2.54], "N51": [10.58, 4.19, 7.09], "N52": [2.11, 8.41, 7.39], "N53": [4.45, 6.6, 0.87], "N54": [2.84, 9.45, 1.72], "N55": [2.86, 5.75, 8.16], "N57": [1.9, 6.09, 5.64], "N58": [0.58, 0.87, 0.53], "N60": [6.15, 3.69, 4.18], "N61": [-0.33, 8.75, 1.92], "N62": [8.63, -0.19, 10.36], "N63": [1.55, 9.17, 4.85], "O64": [4.39, 0.82, 0.43], "O65": [2.21, 3.35, 7.46], "O67": [7.58, 0.58, 4.44], "O68": [6.22, 9.23, 5.77], "O70": [8.36, 3.9, 2.66], "O71": [9.39, 0.64, 2.47], "O72": [1.07, 0.58, 3.37], "O73": [4.09, 7.82, 5.53], "O74": [1.78, 0.83, 6.89], "O76": [5.34, 4.94, 9.13], "O77": [9.78, 6.54, 8.91], "O78": [7.63, 8.12, 1.72], "O81": [8.15, 1.03, 7.64], "O82": [5.62, 9.21, 0.62], "O83": [4.11, 8.07, 9.41], "O84": [6.24, 5.87, 2.43], "O85": [10.6, 1.49, 8.54], "O86": [5.28, 8.52, 3.1], "O87": [6.38, 1.69, 6.17], "O88": [3.6, 5.08, 3.46], "O89": [9.73, 10.53, 5.41], "O90": [8.1, 8.89, 7.96], "O91": [0.25, 4.81, 3.95], "O92": [4.52, 2.43, 7.77], "O93": [1.69, 7.42, 10.46], "O94": [5.8, 7.19, 7.75], "O95": [10.59, 3.01, 2.2], "O98": [7.12, 7.11, 10.13], "O99": [3.49, 3.34, 10.0], "O100": [8.77, 2.84, 5.3], "O101": [8.28, 6.48, 6.88], "O102": [2.6, 10.31, 9.45], "O103": [8.31, 4.65, 9.48], "O104": [8.86, 5.99, 3.8], "O105": [0.52, 2.32, 5.46], "O108": [8.64, 8.4, 4.06], "O110": [9.09, 2.41, 0.23], "O111": [2.41, 2.22, 1.55], "F112": [0.81, 3.64, -0.41]}}, {"charge": "0", "unpaired_electrons": 0, "carriers": "on or beside the defect", "lowest_of_the_charges_tried_at_fermi_levels": "above 3.74 eV and below 4.83 eV", "formation_energy_in_hse06_ev": -1.23, "formation_energy_in_r2scan_ev": -1.09, "bonds_of_the_added_F": "Al at 1.74, Al at 1.95 Å", "shortest_new_or_shortened_unbridged_contacts_between_the_films_cations": ["Al11–Al16 at 2.68 Å"], "unpaired_electrons_tried_in_either_method": [0, 2], "starts": {"HSE06": 1, "r²SCAN": 48}, "largest_force_ev_per_angstrom": 0.044, "relaxed_positions_of_atoms_that_moved_over_0.15_angstrom": {"Al2": [0.86, 1.77, 2.16], "Al3": [4.61, 9.99, 2.06], "Al5": [8.48, 1.14, 5.9], "Al7": [4.85, 2.48, 0.05], "Al8": [5.83, 0.43, 4.99], "Al9": [10.42, 3.61, 5.28], "Al10": [2.47, 0.53, 0.56], "Al11": [2.4, 3.81, 0.74], "Al12": [1.38, 9.11, 2.96], "Al13": [9.26, -0.04, 8.54], "Al14": [7.26, 5.01, 3.43], "Al15": [8.66, 7.05, 5.21], "Al16": [4.43, 5.13, 1.89], "Al19": [2.54, 7.39, 8.89], "Al22": [9.96, 4.68, 2.56], "Al23": [6.12, 1.47, 7.93], "Al25": [9.04, 5.01, 7.78], "Al26": [11.52, 2.34, 7.27], "Al27": [5.88, 7.44, 1.79], "Al28": [7.37, 8.8, 10.74], "Al29": [8.87, 2.3, 2.01], "Al30": [1.89, 5.73, 3.77], "Al31": [8.78, 6.1, 10.29], "Al33": [7.09, 3.25, 5.69], "Al34": [10.74, 2.04, 10.18], "Al35": [1.07, 7.75, 5.88], "Al38": [8.85, 10.09, 3.9], "Al39": [9.07, 7.47, 2.51], "Al40": [1.47, 5.01, 7.1], "Al41": [6.41, 8.85, 7.48], "Al42": [3.38, 1.87, 6.48], "Al43": [2.93, 7.61, 1.22], "Al44": [1.4, 9.94, 8.17], "Al45": [0.44, 7.2, 1.16], "Al46": [9.89, 10.05, 1.05], "Al47": [3.76, 4.05, 8.41], "N49": [9.74, 6.04, 1.27], "N50": [1.7, 7.1, 2.56], "N51": [10.58, 4.18, 7.07], "N52": [2.1, 8.41, 7.38], "N53": [4.47, 6.67, 0.83], "N54": [2.85, 9.47, 1.7], "N55": [2.86, 5.75, 8.14], "N57": [1.89, 6.08, 5.62], "N58": [0.58, 0.85, 0.51], "N60": [6.17, 3.67, 4.17], "N61": [-0.34, 8.73, 1.89], "N62": [8.63, -0.23, 10.34], "N63": [1.56, 9.18, 4.85], "O64": [4.42, 0.8, 0.41], "O65": [2.22, 3.35, 7.42], "O67": [7.59, 0.56, 4.43], "O68": [6.21, 9.24, 5.76], "O70": [8.35, 3.88, 2.58], "O71": [9.37, 0.6, 2.44], "O72": [1.05, 0.57, 3.35], "O73": [4.08, 7.82, 5.54], "O74": [1.79, 0.83, 6.88], "O76": [5.34, 4.94, 9.13], "O77": [9.81, 6.53, 8.89], "O78": [7.61, 8.06, 1.73], "O81": [8.17, 1.03, 7.64], "O82": [5.64, 9.23, 0.6], "O83": [4.12, 8.09, 9.35], "O84": [6.14, 5.82, 2.43], "O85": [10.62, 1.48, 8.53], "O86": [5.28, 8.53, 3.1], "O87": [6.41, 1.68, 6.16], "O88": [3.63, 5.16, 3.54], "O89": [9.73, 10.52, 5.4], "O90": [8.12, 8.89, 7.9], "O91": [0.24, 4.82, 3.93], "O92": [4.54, 2.44, 7.72], "O93": [1.7, 7.44, 10.45], "O94": [5.83, 7.19, 7.75], "O95": [10.57, 2.95, 2.24], "O98": [7.16, 7.11, 10.09], "O99": [3.48, 3.26, 9.97], "O100": [8.78, 2.83, 5.29], "O101": [8.3, 6.46, 6.87], "O102": [2.61, 10.32, 9.43], "O103": [8.32, 4.64, 9.47], "O104": [8.81, 5.96, 3.77], "O105": [0.53, 2.32, 5.44], "O108": [8.66, 8.39, 4.05], "O110": [9.11, 2.37, 0.21], "O111": [2.44, 2.18, 1.51], "F112": [0.83, 3.62, -0.41]}}, {"charge": "−1", "unpaired_electrons": 1, "carriers": "some trapped elsewhere in the film", "lowest_of_the_charges_tried_at_fermi_levels": "above 4.83 eV", "formation_energy_in_hse06_ev": 3.59, "formation_energy_in_r2scan_ev": 2.92, "correction_included_in_hse06_ev": 0.2, "bonds_of_the_added_F": "Al at 1.75, Al at 1.96 Å", "shortest_new_or_shortened_unbridged_contacts_between_the_films_cations": ["Al11–Al16 at 2.84 Å", "Al11–Al34 at 2.86 Å"], "atoms_with_most_spin": [{"atom": "Al11", "spin": 0.27, "from_the_added_atom_angstrom": 3.0, "bonds": "O at 1.81, O at 1.83, Al at 2.84, Al at 2.86 Å"}, {"atom": "Al34", "spin": 0.23, "from_the_added_atom_angstrom": 2.0, "bonds": "O at 1.79, O at 1.80, N at 1.89, F at 1.96, Al at 2.86 Å"}, {"atom": "Al16", "spin": 0.15, "from_the_added_atom_angstrom": 5.4, "bonds": "O at 1.83, O at 1.84, O at 1.87, N at 1.88, Al at 2.84 Å"}], "other_minima": [{"uncorrected_energy_over_this_in_hse06_ev": 0.13, "unpaired_electrons": 1}, {"uncorrected_energy_over_this_in_hse06_ev": 0.21, "unpaired_electrons": 1}], "unpaired_electrons_tried_in_either_method": [1], "starts": {"HSE06": 3, "r²SCAN": 43}, "largest_force_ev_per_angstrom": 0.041, "relaxed_positions_of_atoms_that_moved_over_0.15_angstrom": {"Al2": [0.88, 1.82, 2.22], "Al3": [4.63, 10.02, 2.13], "Al5": [8.5, 1.12, 5.93], "Al7": [4.88, 2.54, 0.06], "Al8": [5.84, 0.38, 5.09], "Al9": [10.43, 3.59, 5.23], "Al10": [2.48, 0.6, 0.62], "Al11": [2.28, 3.72, 0.75], "Al12": [1.4, 9.16, 3.0], "Al13": [9.3, 0.04, 8.58], "Al14": [7.21, 5.04, 3.46], "Al15": [8.61, 7.1, 5.17], "Al16": [4.45, 5.14, 1.91], "Al19": [2.44, 7.44, 8.91], "Al22": [9.96, 4.67, 2.66], "Al23": [6.13, 1.49, 7.99], "Al26": [11.49, 2.41, 7.31], "Al27": [5.86, 7.47, 1.77], "Al28": [7.27, 8.9, 10.62], "Al30": [1.92, 5.81, 3.85], "Al31": [9.73, 5.48, 10.16], "Al33": [7.08, 3.23, 5.69], "Al34": [10.88, 2.29, 10.28], "Al35": [1.06, 7.78, 5.91], "Al37": [3.62, 6.52, 6.57], "Al38": [8.81, 10.06, 3.91], "Al39": [9.03, 7.42, 2.39], "Al40": [1.45, 5.08, 7.11], "Al42": [3.38, 1.85, 6.52], "Al43": [2.96, 7.68, 1.22], "Al44": [1.41, 10.02, 8.2], "Al45": [0.51, 7.23, 1.28], "Al46": [9.89, 10.09, 1.06], "Al47": [3.74, 4.09, 8.43], "Al48": [5.14, 6.79, 9.52], "N49": [9.94, 5.94, 1.3], "N50": [1.78, 7.17, 2.61], "N51": [10.56, 4.23, 6.98], "N52": [2.08, 8.47, 7.4], "N53": [4.46, 6.68, 0.81], "N54": [2.87, 9.52, 1.73], "N55": [2.86, 5.8, 8.2], "N57": [1.94, 6.15, 5.68], "N58": [0.59, 0.92, 0.59], "N60": [6.14, 3.66, 4.19], "N61": [-0.38, 8.73, 1.9], "N62": [8.61, -0.15, 10.35], "N63": [1.54, 9.21, 4.88], "O64": [4.43, 0.88, 0.42], "O65": [2.2, 3.42, 7.47], "O67": [7.58, 0.53, 4.5], "O70": [8.31, 3.92, 2.6], "O71": [9.28, 0.54, 2.45], "O72": [1.02, 0.57, 3.37], "O74": [1.8, 0.87, 6.9], "O75": [6.69, 6.54, 4.97], "O76": [5.35, 5.01, 9.11], "O78": [7.6, 7.81, 1.38], "O81": [8.25, 1.16, 7.68], "O82": [5.6, 9.3, 0.72], "O83": [3.98, 8.18, 9.4], "O84": [6.09, 5.85, 2.46], "O85": [10.7, 1.57, 8.64], "O86": [5.38, 8.55, 3.13], "O87": [6.41, 1.68, 6.21], "O88": [3.58, 5.1, 3.51], "O89": [9.73, 10.48, 5.4], "O90": [8.2, 9.02, 7.8], "O91": [0.29, 4.9, 3.97], "O92": [4.52, 2.45, 7.77], "O93": [1.68, 7.47, 10.51], "O95": [10.49, 2.87, 2.62], "O98": [6.65, 7.79, 9.43], "O99": [3.5, 3.33, 10.01], "O100": [8.77, 2.81, 5.26], "O101": [8.21, 6.57, 6.88], "O102": [2.6, 10.41, 9.48], "O103": [8.32, 4.83, 9.39], "O104": [8.82, 5.98, 3.74], "O105": [0.51, 2.29, 5.48], "O108": [8.49, 8.36, 3.92], "O110": [9.18, 2.45, 0.35], "O111": [2.53, 2.16, 1.68], "F112": [-0.1, 4.3, -0.93]}}]}